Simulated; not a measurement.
{"formula": "Ta2PtAl3", "space_group": "R-3m", "property": "electric field gradients and quadrupole couplings", "method": {"name": "r²SCAN", "program": "dft", "known_error": "These runs use's own PAW data, which differ from the ground state's."}, "notes": ["The gradients are for atoms at rest. Vzz is the tensor's principal value of largest size. A coupling is the size of eQVzz/h, for the isotope's tabulated quadrupole moment Q (Stone, IAEA, INDC(NDS)-0833, 2021).", "Spin–orbit coupling is left out, which can move the gradients at and beside Ta and Pt. In our tests it moved some heavy elements' by next to nothing, and Bi's in Bi₂Se₃ by over half.", "We haven't compared a gradient at Pt with measurement, so the known error doesn't cover it."], "caution": "Some of these results are doubtful; see the notes after them.", "structure": {"cell": {"a": 5.148, "c": 12.112}, "sites": [["Ta", "6c", 0, 0, 0.3795], ["Pt", "3a", 0, 0, 0], ["Al", "9d", 0.5, 0, 0.5]], "relaxed_in": "r²SCAN", "starting_structure": "a calculated one, made by putting other elements into a structure from the Materials Project or the Crystallography Open Database and relaxing it with the learned potential PET-OMat"}, "values": {"sites": {"Ta": {"Vzz_1e21_V_per_m2": -7.25, "asymmetry": 0.0, "isotope": "181Ta", "quadrupole_coupling_size_MHz": 556, "highest_NQR_line_MHz": 119}, "Pt": {"Vzz_1e21_V_per_m2": 7.34, "asymmetry": 0.0, "Vzz_axis": "along c"}, "Al": {"Vzz_1e21_V_per_m2": -0.99, "asymmetry": 0.08, "isotope": "27Al", "quadrupole_coupling_size_MHz": 3.51, "highest_NQR_line_MHz": 1.05}}}, "ground_state": {"method": "r²SCAN", "program": "dft", "energy_above_hull_meV_per_atom": 25, "magnetic_order": "none"}, "notes_on_the_results": {"notes": ["By Löwdin's projections in the DFT code, Pt's d orbitals hold 8.95 electrons, and dxy + dx²−y² − (dxz + dyz)/2 − dz² is −0.04, with z along the axis of Vzz. These counts move charge from anions to cations, so they compare only between sites with like neighbours, and to about 0.03 electron. A positive imbalance makes Vzz more positive, but uneven p orbitals, which aren't counted, often outweigh it.", "The gradient at Pt is what is left of large parts that cancel.", "At Ta and Al, a coarser mesh of k-points may change the gradient by up to a quarter, or by 0.04 × 10²¹ V/m² where it is small.", "The remaining notes are on the crystal's structure and ground state.", "The crystal lies 25 meV per atom above another structure of this formula, one from OQMD in space group P6_3/mmc."]}, "run_times": {"this_property": ["r²SCAN single point with electric field gradients (6 atoms, 16×16×16 k-mesh): 72 s on 4 vCPUs (Intel Xeon).", "r²SCAN single point with electric field gradients on a coarser k-mesh as a check (6 atoms, 13×13×13 k-mesh): 22 s on 4 vCPUs (Intel Xeon).", "r²SCAN single point (6 atoms, 1,024 k-points): 9 s on 4 vCPUs (AMD EPYC).", "Together these used 6.9 vCPU-minutes."]}}